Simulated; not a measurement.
{"formula": "AgMo3O6(PO4)2", "space_group": "P2_1/m", "property": "relaxed structure and formation energy", "method": {"name": "r²SCAN+U (U = 2.7 eV on Mo)", "program": "dft", "known_error": "On oxides and halides with a U in our tests, it missed measured formation enthalpies by 0.03 eV per atom and volumes by 1% on average. Its competing phases and elements may have used any of our builds. Put on one zero, their energies agreed within 0.13 meV per atom in nine of ten, but about one magnetic run in fifty ended in another state."}, "notes": ["A learned potential took the relaxation's first steps, and DFT finished it. No distortion of lower symmetry was looked for, except any that an order of spins or orbitals brings, so the crystal may be unstable against one.", "The hull is built from a list of measured and predicted phases of these elements, in the same method. Most of those were relaxed by a learned potential and then loosely by DFT, which in a few left the potential's cell as it was.", "The energies of the metals with a U, and of O₂, F₂ and Cl₂, each have a shift that is fitted to measured formation enthalpies.", "A label such as Mo1 counts that element's sites, in the structure's order.", "The formation energy is relative to fcc Ag, Mo's fitted energy, black P (measured enthalpies usually start from red P or else from white P, which lies higher) and O₂'s fitted energy.", "Our list of phases has no other structure of this formula, so none was compared.", "The gap in r²SCAN+U may be too narrow, but a U on Mo or W can also open a gap in a crystal that is really a metal.", "r²SCAN+U can choose the wrong magnetic order, or give one to a crystal that really has none.", "A U can give moments to a compound with one d electron that really has none, as it does the metal SrVO₃, and VO₂, whose ions really pair."], "caution": "Some of these results are doubtful; see the notes after them.", "values": {"formation_energy_eV_per_atom": -2.014, "energy_above_hull_meV_per_atom": 4, "band_gap_eV": 1.76, "gap_is_direct": false, "least_direct_gap_eV": 1.92, "density_g_per_cm3": 4.41, "volume_Å3_per_atom": 12.84, "magnetic_order": "ferromagnetic", "kind_of_order_is_decided_in_this_method": false, "net_moment_μB_per_formula_unit": 1.0, "dimensions_of_bonding": 3, "is_polar": false, "nearest_neighbours_Å": {"P–O": 1.52, "Mo–O": 1.68, "Ag–O": 2.38}, "neighbours": {"Ag": "8 O at 2.38 to 3.00 Å [2 more O at 3.39 Å]", "Mo1": "5 O (2 at 1.71 and 3 at 1.93 to 2.03 Å, the nearest two 111° apart) [distorted MoO₅ trigonal bipyramid]", "Mo2": "6 O (1 at 1.68, 4 at 1.95 to 2.03 and 1 at 2.33 Å) [MoO₆ octahedron, uneven bonds, angles 71 to 106°]", "Mo3": "6 O (5 at 1.68 to 2.00 and 1 at 2.34 Å) [MoO₆ octahedron, uneven bonds, angles 73 to 104°]", "P1 and P2": "4 O at 1.52 to 1.54 Å", "O1, O2 and O3": "1 P at 1.52 to 1.53 Å and 1 Mo at 1.98 to 2.03 Å (P–O–Mo 135 to 177°)", "O4": "1 P at 1.53 Å and 2 Mo at 2.33 and 2.34 Å", "O5": "2 Mo at 1.87 and 1.93 Å (161° apart)", "O6": "2 Mo at 1.85 and 1.95 Å (124° apart)", "O7, O8 and O9": "1 Mo at 1.68 to 1.71 Å and 1 Ag at 2.38 to 2.60 Å (Mo–O–Ag 136 to 156°)", "O10 and O11": "1 P at 1.53 to 1.54 Å, 1 Mo at 2.00 to 2.01 Å (P–O–Mo 138 to 146°) and 1 Ag at 2.72 to 3.00 Å"}, "shortest_distances_of_other_pairs_Å": {"Ag–P": 3.35, "Mo–Mo": 3.36, "Ag–Mo": 3.98}, "lowest_mixture_of_other_formulas": [{"formula": "AgMoO2(PO4)", "space_group": "P2_1/c", "share_of_atoms": 0.45, "formation_energy_eV_per_atom": -1.889, "structure_is_from": "the Materials Project"}, {"formula": "MoO(PO4)", "space_group": "P4/n", "share_of_atoms": 0.35, "formation_energy_eV_per_atom": -2.251, "structure_is_from": "the Materials Project"}, {"formula": "MoO3", "space_group": "P2_1/c", "share_of_atoms": 0.2, "formation_energy_eV_per_atom": -1.901, "structure_is_from": "the Materials Project"}], "energy_above_that_mixture_meV_per_atom": 4}, "measured": ["Measured at an unlisted temperature: a = 8.174 Å, b = 6.392 Å, c = 10.550 Å and β = 111.66° (Borel et al., Zeitschrift für anorganische und allgemeine Chemie, 1994; COD 1001598). The relaxed volume is 0.3% larger. In the measured cell, the relaxed fractional coordinates put every atom within 0.15 Å of its measured place.", "Measured: volume 12.81 Å³/atom (diffraction)."], "structure": {"cell": {"a": 8.147, "b": 6.404, "c": 10.541, "beta": 110.93}, "sites": [["Ag", "2e", -0.016, 0.25, 0.2333], ["Mo", "2e", 0.3292, 0.25, 0.8765], ["Mo", "2e", 0.7485, 0.25, 0.5059], ["Mo", "2e", 0.7647, 0.25, 0.8289], ["P", "2e", 0.3435, 0.25, 0.5607], ["P", "2e", 0.3775, 0.25, 0.1999], ["O", "2e", 0.2747, 0.25, 0.6782], ["O", "2e", 0.4452, 0.25, 0.0814], ["O", "2e", 0.5332, 0.25, 0.3329], ["O", "2e", 0.5443, 0.25, 0.6139], ["O", "2e", 0.5696, 0.25, 0.8836], ["O", "2e", 0.8736, 0.25, 0.7022], ["O", "2e", 0.9026, 0.25, 0.4345], ["O", "2e", 0.9369, 0.25, 0.9756], ["O", "4f", 0.2079, 0.0307, 0.8709], ["O", "4f", 0.2581, 0.06, 0.1906], ["O", "4f", 0.2693, 0.0594, 0.4706]], "relaxed_in": "r²SCAN+U (U = 2.7 eV on Mo)", "before_relaxation": {"source": "a measured one from the Crystallography Open Database", "space_group": "P2_1/m", "cell": {"a": 8.174, "b": 6.392, "c": 10.55, "beta": 111.66}, "sites": [["Ag", "2e", 0.0025, 0.25, 0.2435], ["Mo", "2e", 0.3304, 0.25, 0.8776], ["Mo", "2e", 0.7467, 0.25, 0.5095], ["Mo", "2e", 0.7624, 0.25, 0.83], ["P", "2e", 0.3443, 0.25, 0.5618], ["P", "2e", 0.3798, 0.25, 0.1998], ["O", "2e", 0.2767, 0.25, 0.6769], ["O", "2e", 0.4474, 0.25, 0.0827], ["O", "2e", 0.5356, 0.25, 0.3342], ["O", "2e", 0.5459, 0.25, 0.6155], ["O", "2e", 0.5711, 0.25, 0.8862], ["O", "2e", 0.8731, 0.25, 0.7039], ["O", "2e", 0.903, 0.25, 0.4435], ["O", "2e", 0.9363, 0.25, 0.977], ["O", "4f", 0.2066, 0.0337, 0.8683], ["O", "4f", 0.2597, 0.0613, 0.19], ["O", "4f", 0.2703, 0.0602, 0.47]]}}, "notes_on_the_results": {"notes": ["Another state ties with parallel spins, which are shown by convention.", "The lowest orders that were compared lie within 1 meV per magnetic atom of each other, so in this method the crystal would order only below about 10 K, if at all, unless other pairs of spins couple more strongly.", "Through its 8 O, Ag shares edges with 2 P, and corners with 8 Mo. Through its 5 O, Mo1 shares corners with 2 Ag, 1 Mo (Mo–O–Mo 161°) and 2 P. Through its 6 O, Mo2 shares an edge with 1 Mo, and corners with 3 Ag and 4 P. Through its 6 O, Mo3 shares an edge with 1 Mo, and corners with 3 Ag, 1 Mo (Mo–O–Mo 161°) and 3 P. Through its 4 O, P1 shares an edge with 1 Ag, and corners with 5 Mo. Through its 4 O, P2 shares an edge with 1 Ag, and corners with 4 Mo.", "The MoO₃ in the mixture lies 29 meV per atom below a measured form, which is in space group Pnma (COD 9014987).", "The relaxed crystal is itself among the listed phases, one from the Materials Project, and the Materials Project or the COD lists a sample in its space group.", "The magnetic order is undecided, since the lowest states are too close to rank with confidence.", "The gap depends on the order: in r²SCAN+U and on the same k-points, another state, with opposed spins and no net moment, has a gap that is 0.16 eV wider.", "Occupations of the d shells' natural orbitals, out of 1 for each spin, with U = 2.7 eV on Mo: Mo1, 0.43, 0.42, 0.39, 0.37, 0.33 in both spins; Mo2, majority 0.95, 0.41, 0.38, 0.37, 0.32 and minority 0.38, 0.34, 0.31, 0.30, 0.16; Mo3, majority 0.42 × 2, 0.41, 0.38, 0.36 and minority 0.42, 0.40, 0.37, 0.36, 0.31.", "The electrons with a U may settle in several states, and this is the lowest that a search found in this cell.", "The band gap is indirect, from a point near k = (0.05, 0, 0.38) to a point near k = (0, 0.46, 0.08). Both edges of the gap belong to the majority spin. The least direct gap within one spin lies at Γ. Here k is in the reciprocal axes of the conventional cell."]}, "run_times": {"relaxation_and_ground_state": ["The learned potential PET-MAD, first guess at the structure, which DFT may not use (40 atoms): 18 s on 4 vCPUs (AMD EPYC).", "r²SCAN+U single point, 15 runs (spin-polarised): from 10 s (40 atoms, 12 k-points, light settings) to 35 s (80 atoms, 12 k-points, light settings) on 16 vCPUs (AMD EPYC), summing to 5.1 min.", "r²SCAN+U single point (40 atoms, 24 k-points, light settings): 16 s on 4 vCPUs (AMD EPYC).", "r²SCAN+U search for the lowest filling of the orbitals, 2 runs (40 atoms, 9 k-points, spin-polarised, light settings): 21 s to 5.7 min each on 4 vCPUs (AMD EPYC).", "r²SCAN+U relaxation, 4 runs (spin-polarised): from 35 s (40 atoms, 90 k-points, 2 steps) to 99 s (80 atoms, 45 k-points, 2 steps) on 16 vCPUs (AMD EPYC), summing to 4.4 min.", "r²SCAN+U single point with band energies, 3 runs (40 atoms, 90 k-points, spin-polarised): from 35 s (bands at 16 k-points) to 65 s (bands at 59 k-points) on 16 vCPUs (AMD EPYC), summing to 2.4 min.", "Together these used 3.6 vCPU-hours."]}}